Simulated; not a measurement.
{"formula": "Ba5P5I3", "space_group": "C2/m", "property": "orbital make-up of the electronic states", "method": {"name": "r²SCAN+rVV10, with Löwdin's projections of the states", "program": "our DFT code", "known_error": "In our tests on 61 crystals, our DFT code and VASP agreed within 0.05 eV on a centre and 1 point on a share nine times in ten, but another choice of orbitals often changes a share by 10 to 60% of itself, and typically moves a centre by 0.1 eV, or by 0.3 for an early metal's d and 0.7 for a metal's p."}, "notes": ["Our DFT code projects the states on free atoms' orbitals, made orthogonal by Löwdin's method, and our own script averages over energy, so counts and shares are approximate.", "A shell's centre is the mean energy of the middle 80% of its filled states, over all its element's atoms, and its marks are the means around their 10% and 90% points. Its count includes its share of the bonds, so a formally empty shell has one too.", "Energies are from the Fermi level, and states are counted down to −17 eV. A shell may have gaps between its marks, so its centre is a mean and needn't be a level. Weight in a distant band can pull a mark far out, and the centre too.", "Densities of states are of both spins, and are converged to about 5%, except beside narrow peaks and in dips. Those at the Fermi level are averaged over about 0.1 eV, so beside a steep edge they take in its tail.", "The rest of the states lies in shells that aren't named, such as most elements' outer s, or in no orbital, as between the atoms. Most metals' empty p shells aren't projected on, so their neighbours' counts and shares take in part of that weight.", "The empty d shell of Ba is projected on for the shares, and not for the counts.", "The d shell of Ba is wide enough to take in part of the neighbours' states, so its weight at the Fermi level can be too high.", "These states are calculated without spin–orbit coupling, which would split Ba 5p and I 5p."], "values": {"filled_shells": {"Ba 5p": {"electrons_per_atom": 6.0, "centre_eV": -13.79, "lower_mark_eV": -14.4, "upper_mark_eV": -12.9}, "P 3p": {"electrons_per_atom": 4.2, "centre_eV": null, "lower_mark_eV": null, "upper_mark_eV": -0.9}, "I 5p": {"electrons_per_atom": 5.7, "centre_eV": -3.61, "lower_mark_eV": -4.3, "upper_mark_eV": -2.8}}, "states_at_the_fermi_level_per_eV_per_atom": 0.14, "mean_states_per_eV_per_atom_in_ranges_from_the_fermi_level": {"−1.5 to 0 eV": 0.38, "−0.3 to 0 eV": 0.15, "0 to 0.3 eV": 0.14, "0 to 1.5 eV": 0.15}, "shares_at_the_fermi_level_percent": {"P 3p": 68, "Ba 5d": 26, "I 5p": 1, "the rest": 5}, "states_at_the_fermi_level_per_eV_per_atom_of_its_element": {"Ba 5d": 0.095, "P 3p": 0.25, "I 5p": 0.007}}, "structure": {"cell": {"a": 42.621, "b": 4.548, "c": 9.428, "beta": 92.5}, "sites": [["Ba", "4i", 0.0413, 0, 0.3492], ["Ba", "4i", 0.0594, 0, 0.794], ["Ba", "4i", 0.2604, 0, 0.2243], ["Ba", "4i", 0.3422, 0, 0.9506], ["Ba", "4i", 0.3612, 0, 0.4155], ["P", "4i", 0.1303, 0, 0.8262], ["P", "4i", 0.1797, 0, 0.7835], ["P", "4i", 0.2093, 0, 0.9746], ["P", "4i", 0.436, 0, 0.4415], ["P", "4i", 0.4854, 0, 0.3959], ["I", "4i", 0.1245, 0, 0.2979], ["I", "4i", 0.29, 0, 0.605], ["I", "4i", 0.4494, 0, 0.932]], "relaxed_in": "r²SCAN+rVV10", "starting_structure": "a measured one from the Crystallography Open Database"}, "ground_state": {"method": "r²SCAN+rVV10", "program": "our DFT code", "energy_above_hull_meV_per_atom": 0, "magnetic_order": "none"}, "notes_on_the_results": {"notes": ["Part of P 3p lies far down, among the s bands, which pull its lower mark down to −7.7 eV, and can pull its centre too, which comes out at −2.85 eV, so neither is given as a value.", "Within 1.5 eV of the Fermi level the density of states, per eV and atom and averaged over about 0.1 eV, is highest (1.00) at −1.35 eV. It stays above half of that from −1.58 to −1.02 eV, which reaches beyond those 1.5 eV. Within 1.5 eV of the Fermi level it is lowest (0.074) at −0.90 eV."]}, "run_times": {"this_property": ["Our DFT code, r²SCAN+rVV10 single point with density of states, 2 runs (26 atoms, 256 k-points, 1,575-point k-mesh for the density of states): 12 min each on 16 vCPUs (AMD EPYC).", "Of these, the runs added for the analysis of the shells (methods run: r²SCAN+rVV10) used 3.1 vCPU-hours.", "Of these, the runs added for the analysis of the Fermi level (methods run: r²SCAN+rVV10) used 3.1 vCPU-hours.", "A calculation may also rest on runs that weren't added for it."]}}